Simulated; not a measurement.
{"formula": "SrAu2Sn", "space_group": "P6_3/mmc", "property": "orbital make-up of the electronic states", "method": {"name": "r²SCAN, with Löwdin's projections of the states", "program": "our DFT code", "known_error": "In our tests on 61 crystals, our DFT code and VASP agreed within 0.05 eV on a centre and 1 point on a share nine times in ten, but another choice of orbitals often changes a share by 10 to 60% of itself, and typically moves a centre by 0.1 eV, or by 0.3 for an early metal's d and 0.7 for a metal's p."}, "notes": ["Our DFT code projects the states on free atoms' orbitals, made orthogonal by Löwdin's method, and our own script averages over energy, so counts and shares are approximate.", "A shell's centre is the mean energy of the middle 80% of its filled states, over all its element's atoms, and its marks are the means around their 10% and 90% points. Its count includes its share of the bonds, so a formally empty shell has one too.", "Energies are from the Fermi level, and states are counted down to −12 eV, or −17 for Sn 5s and Sn 5p. A shell may have gaps between its marks, so its centre is a mean and needn't be a level. Weight in a distant band can pull a mark far out, and the centre too.", "Densities of states are of both spins, and are converged to about 5%, except beside narrow peaks and in dips. Those at the Fermi level are averaged over about 0.1 eV, so beside a steep edge they take in its tail.", "The rest of the states lies in shells that aren't named, such as most elements' outer s, or in no orbital, as between the atoms. Most metals' empty p shells aren't projected on, so their neighbours' counts and shares take in part of that weight.", "The empty d shell of Sr is projected on for the shares, and not for the counts.", "The d shell of Sr is wide enough to take in part of the neighbours' states, so its weight at the Fermi level can be too high.", "These states are calculated without spin–orbit coupling, which would split Au 5d and Sn 5p."], "values": {"filled_shells": {"Au 5d": {"electrons_per_atom": 9.8, "centre_eV": -4.56, "lower_mark_eV": -5.6, "upper_mark_eV": -3.5}, "Sn 5s": {"electrons_per_atom": 1.7, "centre_eV": -7.34, "lower_mark_eV": -9.3, "upper_mark_eV": -1.8}, "Sn 5p": {"electrons_per_atom": 3.3, "centre_eV": -2.85, "lower_mark_eV": -6.1, "upper_mark_eV": -0.3}}, "states_at_the_fermi_level_per_eV_per_atom": 0.42, "mean_states_per_eV_per_atom_in_ranges_from_the_fermi_level": {"−1.5 to 0 eV": 0.43, "−0.3 to 0 eV": 0.44, "0 to 0.3 eV": 0.4, "0 to 1.5 eV": 0.34}, "shares_at_the_fermi_level_percent": {"Sn 5p": 40, "Sr 4d": 24, "Au 5d": 11, "Sn 5s": 5, "the rest": 20}, "states_at_the_fermi_level_per_eV_per_atom_of_its_element": {"Sr 4d": 0.4, "Au 5d": 0.097, "Sn 5s": 0.078, "Sn 5p": 0.68}}, "structure": {"cell": {"a": 4.721, "c": 10.452}, "sites": [["Sr", "2c", "1/3", "2/3", 0.25], ["Au", "4f", "1/3", "2/3", 0.5777], ["Sn", "2a", 0, 0, 0]], "relaxed_in": "r²SCAN", "starting_structure": "a calculated one from the Alexandria database"}, "ground_state": {"method": "r²SCAN", "program": "our DFT code", "energy_above_hull_meV_per_atom": 59, "magnetic_order": "none"}, "notes_on_the_results": {"notes": ["Within 1.5 eV of the Fermi level the density of states, per eV and atom and averaged over about 0.1 eV, is highest (0.51) at −0.45 eV. Within 1.5 eV of the Fermi level it is lowest (0.26) at +1.05 eV.", "The remaining notes are on the crystal's structure and ground state.", "Another structure of this formula, one from Alexandria in space group Pnma, lies 29 meV per atom below the crystal."]}, "run_times": {"this_property": ["Our DFT code, r²SCAN single point with density of states, 2 runs (8 atoms, 324 k-points, 1,792-point k-mesh for the density of states): 24 to 28 s each on 16 vCPUs (Intel Xeon).", "Of these, the runs added for the analysis of the shells (methods run: r²SCAN) used 6.4 vCPU-minutes.", "Of these, the runs added for the analysis of the Fermi level (methods run: r²SCAN) used 7.5 vCPU-minutes.", "A calculation may also rest on runs that weren't added for it."]}}